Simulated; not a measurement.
{"formula": "ZrRh7", "space_group": "Fm-3m", "property": "relaxed structure and formation energy", "method": {"name": "r²SCAN", "program": "dft", "known_error": "On alloys and other crystals with few anions or none in our tests, it missed measured formation enthalpies by 0.05 eV per atom and volumes by 1.5% on average. Its competing phases and elements may have used any of our builds. Put on one zero, their energies agreed within 0.13 meV per atom in nine of ten, but about one magnetic run in fifty ended in another state."}, "notes": ["A learned potential took the relaxation's first steps, and DFT finished it. No distortion of lower symmetry was looked for, except any that an order of spins or orbitals brings, so the crystal may be unstable against one.", "The hull is built from a list of measured and predicted phases of these elements, in the same method. Most of those were relaxed by a learned potential and then loosely by DFT, which in a few left the potential's cell as it was.", "In our tests the cohesive energies of 22 transition metals missed by 0.4 eV per atom on average, and a compound carries its elements' errors in proportion.", "The states at the Fermi level are averaged over about 0.1 eV.", "A label such as Rh1 counts that element's sites, in the structure's order.", "The formation energy is relative to ω-Zr (lower in r²SCAN than its usual form) and fcc Rh.", "Our list of phases has no other structure of this formula, so none was compared."], "values": {"formation_energy_eV_per_atom": -0.366, "energy_above_hull_meV_per_atom": 4, "cohesive_energy_eV_per_atom": 5.84, "band_gap_eV": 0.0, "states_at_fermi_level_per_eV_per_atom": 0.86, "unenhanced_sommerfeld_coefficient_mJ_per_K2_per_mol_of_atoms": 2.02, "density_g_per_cm3": 11.69, "volume_Å3_per_atom": 14.41, "magnetic_order": "none", "dimensions_of_bonding": 3, "is_polar": false, "nearest_neighbours_Å": {"Rh–Rh": 2.73, "Zr–Rh": 2.73}, "neighbours": {"Zr": "12 Rh at 2.73 Å [cuboctahedron]", "Rh1": "12 Rh at 2.73 Å [cuboctahedron]", "Rh2": "2 Zr at 2.73 Å and 10 Rh at 2.73 Å [cuboctahedron]"}, "lowest_mixture_of_other_formulas": [{"formula": "ZrRh3", "space_group": "Pm-3m", "share_of_atoms": 0.5, "formation_energy_eV_per_atom": -0.74, "structure_is_from": "the Materials Project"}, {"formula": "Rh", "share_of_atoms": 0.5}], "energy_above_that_mixture_meV_per_atom": 4}, "structure": {"cell": {"a": 7.726}, "sites": [["Zr", "4a", 0, 0, 0], ["Rh", "4b", 0.5, 0.5, 0.5], ["Rh", "24d", 0, 0.25, 0.25]], "relaxed_in": "r²SCAN", "before_relaxation": {"source": "a calculated one from the Alexandria database", "space_group": "Fm-3m", "cell": {"a": 7.804}, "sites": [["Zr", "4a", 0, 0, 0], ["Rh", "4b", 0.5, 0.5, 0.5], ["Rh", "24d", 0, 0.25, 0.25]]}}, "notes_on_the_results": {"notes": ["The relaxed crystal is itself among the listed phases, one from Alexandria.", "No lower state came from starting with parallel or opposed spins."]}, "run_times": {"relaxation_and_ground_state": ["The learned potential PET-MAD, first guess at the structure, which DFT may not use (8 atoms): 14 s on 4 vCPUs (Intel Xeon).", "r²SCAN single point, 14 runs (8 atoms): from 6 s (7×7×7 k-mesh, light settings) to 13 s (7×7×7 k-mesh, spin-polarised, light settings) on 4 vCPUs (AMD EPYC), summing to 2.1 min.", "r²SCAN single point, 2 runs (16 atoms, spin-polarised, light settings): 9 s (216 k-points) and 10 s (256 k-points) on 16 vCPUs (AMD EPYC).", "r²SCAN relaxation (8 atoms, 7×7×7 k-mesh, 4 steps): 10 s on 4 vCPUs (AMD EPYC).", "r²SCAN single point with band energies (8 atoms, 7×7×7 k-mesh, bands at 72 k-points): 14 s on 4 vCPUs (AMD EPYC).", "Together these used 16 vCPU-minutes."]}}